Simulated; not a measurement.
{"formula": "PtSnSi", "space_group": "R-3m", "property": "optical response and colour of a metal", "method": {"name": "r²SCAN", "program": "dft", "known_error": "In our tests on 21 metals, its reflectance near 633 nm missed the measured one by 4 percentage points in the median, but by 19 to 28 in copper, TiN and AuAl₂, and in an earlier test by 38 in VN."}, "notes": ["The spectrum is that of independent particles, without local fields or spin–orbit coupling. The free electrons' damping isn't calculated, but taken as 0.1 eV. The transitions between bands are smeared by 0.1 eV, and their lifetimes, which would smooth peaks and dips, are left out.", "A reflectance is a flat surface's at normal incidence, and the colour is that of its mirror reflection in daylight. They and ε are means over polarisations. The film is free-standing and has that mean ε, and the sunlight is AM1.5G. The sphere is far smaller than the wavelength, and a value for a range is a mean over photon energy. The dip is the lowest clear local minimum from 390 to 750 nm, and its place is only rough.", "The lowest plasmon is taken as the first energy at which ε₁ rises through zero with an ε₂ under 2, or under 5 if that zero is sharp. The strongest peak of energy loss can lie far higher. Over 8 eV ε₁ often grazes zero, so the plasmon can be many eV wide, and another zero could have counted. Its energy hasn't been tested against measurement.", "The remaining notes are on the crystal's structure and ground state.", "r²SCAN puts grey tin, the reference for Sn, about 0.1 eV per atom too far below white tin, the metal (against the real difference in Mehl et al., arXiv:2010.07168). So a metal's formation energy can be about 0.1 eV too high for each Sn atom, as our fit to measured intermetallics also finds, with a wide scatter. That changes its energy above the hull only where elemental Sn is a competing phase."], "values": {"unscreened_plasma_energy_of_free_electrons_eV": 7.15, "least_unscreened_plasma_energy_over_polarisations_eV": 5.49, "polarisation_of_plasmon_and_onset": "across c", "lowest_plasmon_eV": 17.17, "interband_onset_eV": null, "reflectance_percent": {"450 nm": 56, "550 nm": 64, "633 nm": 72, "650 nm": 73}, "permittivity_at_633_nm": {"ε1": -14, "ε2": 13}, "dip_in_reflectance": {"wavelength_nm": 490, "reflectance_percent": 54}, "interband_ε2": {"0.5 eV": 75, "0.75 eV": 54, "1 eV": 34, "1.25 eV": 25, "1.5 eV": 23, "2 eV": 12, "3 eV": 12, "5 eV": 6.3}, "plasmonic_quality_−ε1/ε2_at_633_nm": 1.0, "colour_CIELAB": {"L*": 84, "a*": 6, "b*": 7, "C*": 9}, "sunlight_absorbed_by_an_opaque_piece_percent": 27, "daylight_through_a_10_nm_film_percent": 32, "width_of_hyperbolic_range_eV": 0.0, "absorption_of_a_small_sphere_in_water_um2_per_um3": {"400 to 700 nm": 18, "700 to 1350 nm": 2.8}, "mean_interband_ε2_from_800_to_2500_nm": 40}, "structure": {"cell": {"a": 3.932, "c": 26.638}, "sites": [["Pt", "6c", 0, 0, 0.1055], ["Sn", "6c", 0, 0, 0.377], ["Si", "6c", 0, 0, 0.1969]], "relaxed_in": "r²SCAN", "starting_structure": "a calculated one from the Alexandria database"}, "ground_state": {"method": "r²SCAN", "program": "dft", "energy_above_hull_meV_per_atom": 32, "magnetic_order": "none"}, "notes_on_the_results": {"notes": ["The free electrons' plasma energy is 7.15 eV (7.8 across c and 5.5 along c). The plasmon is given for light polarised across c, where the crystal conducts best. With the transitions between bands, the lowest plasmon lies at 17.17 eV, where that polarisation's ε₁ rises through zero and ε₂, with the free electrons' part, is 0.69.", "Up to 8 eV, the mean ε₂ of the transitions between bands has a local peak of 13 at 2.8 eV. For light polarised across c, the ε₂ of the transitions between bands is already over 1 at 0.3 eV, the lowest energy that is looked at, so no onset is given. A clear window, in which it stays under 1 just above the plasmon, is looked for only where the plasmon lies under 5 eV.", "At 633 nm, depending on the polarisation, it reflects 75% across c and 65% along c, a contrast of 10 points.", "The absorption of a small sphere of it in water has no strong, clear peak between 0.5 and 5 eV, but rises to 80 μm² per μm³ by 5 eV. The sphere's plasmon needs ε₁ near −3.5 and a small ε₂.", "From 2.42 eV to 2.90 eV, ε₁ is negative for one polarisation and positive for another. But to count as hyperbolic it has to be larger in size than ε₂ in both, and no such range is 0.05 eV wide. Within that stretch it comes nearest at 2.64 eV, where ε is −6.7 + 12i across c and 2.9 + 14i along c."]}, "run_times": {"this_property": ["r²SCAN single point with independent-particle optics (6 atoms, 578 k-points, 289-point k-mesh for the optics, 83 bands, k·p interpolation between the k-points): 59 s on 4 vCPUs (AMD EPYC)."]}}